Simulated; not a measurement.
{"formula": "V2O5", "space_group": "C2/m", "property": "Seebeck coefficient against doping and temperature", "of": {"carriers": "holes"}, "method": {"name": "Boltzmann equation at a constant relaxation time, on HSE06's bands with spin–orbit coupling, as our own script fitted them to its levels and r²SCAN's", "program": "The DFT code and BoltzTraP2 26.3.1", "known_error": "In our only tests with gaps over 1 eV in r²SCAN, on three oxides and TiCoSb, whose gaps reach 2.2 eV, it fell short of all 14 measured coefficients, typically by a third. Our checks add no k-points between the lines that a note describes, so a value can occasionally be off by several times what they show, above all where many bands cross near an edge, as in a supercell."}, "notes": ["Each mass is that of one parabolic band with as many holes and the same conductivity or Seebeck coefficient.", "While one sign of carrier conducts, the coefficient depends on how the relaxation time changes with energy, and not on its length. The second set of values has scattering in proportion to the density of states, which in doped crystals missed measurements by more, nearly always falling short, and sometimes had the wrong sign.", "The highest power factor is sought among the dopings of 10¹⁷ to 10²¹ per cm³ that give the coefficient the carriers' own sign, and leave the Fermi level within 0.5 eV of the gap.", "Doping only moves the Fermi level in the static crystal's bands, which is crude at 10²¹ per cm³. Phonon drag and polarons are left out, and whether the crystal can be so doped or so heated isn't calculated.", "The remaining notes are on the crystal's structure and ground state.", "The gap in r²SCAN is typically 20 to 30% too narrow, by our tests."], "caution": "Some of these results are doubtful; see the notes after them.", "structure": {"cell": {"a": 15.451, "b": 3.565, "c": 10.154, "beta": 110.54}, "sites": [["V", "4i", 0.1171, 0, 0.1145], ["V", "4i", 0.2907, 0, 0.414], ["V", "4i", 0.3398, 0, 0.1114], ["O", "2a", 0, 0, 0], ["O", "4i", 0.1123, 0, 0.2672], ["O", "4i", 0.1825, 0, 0.9438], ["O", "4i", 0.2439, 0, 0.5744], ["O", "4i", 0.2672, 0, 0.2235], ["O", "4i", 0.3637, 0, 0.9258], ["O", "4i", 0.3978, 0, 0.4792], ["O", "4i", 0.4404, 0, 0.2202]], "relaxed_in": "r²SCAN", "starting_structure": "a calculated one from the Materials Project"}, "values": {"net_doping_per_cm3": [1e+18, 1e+19, 1e+20, 1e+21], "seebeck_coefficient_microvolt_per_K": {"300 K": [720, 521, 322, 113], "600 K": [753, 554, 355, 150], "900 K": [778, 580, 381, 180]}, "seebeck_coefficient_with_scattering_by_density_of_states_microvolt_per_K": {"300 K": [755, 556, 357, 147], "600 K": [787, 589, 389, 182], "900 K": [796, 598, 399, 191]}, "seebeck_coefficient_by_axis_microvolt_per_K": {"best conducting": {"300 K": [728, 529, 330, 121], "600 K": [762, 563, 364, 159], "900 K": [784, 585, 386, 184]}, "second": {"300 K": [698, 499, 300, 83], "600 K": [713, 514, 314, 97], "900 K": [738, 539, 340, 138]}, "third": {"300 K": [null, null, null, null], "600 K": [null, null, null, null], "900 K": [null, null, null, null]}}, "conductivity_over_relaxation_time_1e18_per_ohm_m_s": {"300 K": [0.0043, 0.043, 0.42, 4.0], "600 K": [0.0038, 0.038, 0.38, 3.6], "900 K": [0.0035, 0.035, 0.35, 3.3]}, "conductivity_over_relaxation_time_by_axis_1e18_per_ohm_m_s": {"best conducting": {"300 K": [0.0097, 0.096, 0.96, 9.4], "600 K": [0.0092, 0.092, 0.92, 9.1], "900 K": [0.0088, 0.088, 0.88, 8.6]}, "second": {"300 K": [0.0031, 0.031, 0.3, 2.5], "600 K": [0.0021, 0.021, 0.21, 1.7], "900 K": [0.0016, 0.016, 0.16, 1.3]}, "third": {"300 K": [null, null, null, null], "600 K": [null, null, null, null], "900 K": [null, null, null, null]}}, "fermi_level_below_the_valence_band_top_eV": {"300 K": [-0.17, -0.11, -0.05, 0.03], "600 K": [-0.37, -0.25, -0.13, 0.01], "900 K": [-0.58, -0.4, -0.22, -0.01]}, "conductivity_mass_in_electron_masses": {"300 K": [6.6, 6.6, 6.7, 7.1], "600 K": [7.4, 7.4, 7.4, 7.8], "900 K": [8.1, 8.1, 8.1, 8.5]}, "seebeck_mass_in_electron_masses": {"300 K": [5.8, 5.8, 5.6, 4.2], "600 K": [3.7, 3.7, 3.7, 3.0], "900 K": [3.0, 3.0, 3.0, 2.7]}, "highest_power_factor_over_relaxation_time_1e10_W_per_m_K2_s": {"300 K": 6.6, "600 K": 8.6, "900 K": 11}, "doping_at_that_power_factor_per_cm3": {"300 K": 4e+20, "600 K": 7e+20, "900 K": 1e+21}, "seebeck_coefficient_at_that_power_factor_microvolt_per_K": {"300 K": 189, "600 K": 189, "900 K": 184}, "gap_of_these_bands_eV": 2.85}, "ground_state": {"method": "r²SCAN", "program": "dft", "energy_above_hull_meV_per_atom": 35, "magnetic_order": "none"}, "notes_on_the_results": {"notes": ["The holes are so heavy that they may hop rather than move in bands, which the calculation assumes.", "The bands are r²SCAN's, corrected by a fit to HSE06's own levels at 39 k-points. Near the edges the fit misses a point that is left out of it by about 6 meV, on average.", "The bands have a gap of 2.85 eV, against a gap of 1.78 eV in r²SCAN with spin–orbit coupling.", "Within 0.3 eV of their top, the valence bands have maxima at a point near k = (0.01, 0.44, −0.5) (2 valleys) and at a point near k = (1, 0.26, −0.5) (2 valleys, 0.30 eV lower). Here k is in the reciprocal axes of the conventional cell. Valleys with a barrier of under 15 meV between them count as one. Where two bands cross, the interpolation can make the crossing look like a valley.", "The sums count the calculated bands' states within 1.2 eV of the band edges, with BoltzTraP2's limit on the Fermi function's argument (fd._FD_XMAX) set to 60. For the second set, our script finds the mean squared velocity at each energy in bins of 0.005 meV, on up to eight randomly shifted k-meshes.", "BoltzTraP2 interpolated the bands from 1,759 k-points that symmetry leaves distinct, and misses further points near the edges by about 1 meV. The crystal's lattice planes lie up to 9.5 Å apart, so each k-point near a band edge was put on a line of 16 across the zone, at right angles to those planes. As a check, the sums were repeated with lines of half as many, and with a Fourier series that is smoother from one line to the next, each time with other random shifts. That changes the given tables of Seebeck coefficients and conductivities by 1% or less, with a coefficient's size taken as at least 86 μV/K and at most 500. The values along an axis are null wherever it conducts under 2% as well as the best, since the fit's errors of a few meV can exceed the bands' own dispersion along it.", "The values without an axis are for grains of all orientations side by side. In so low a symmetry the axes are the conductivity's principal ones, which are found anew at each doping and temperature. It can conduct under 5% as well along the third as it does at best, so the coefficient there is of little use.", "The remaining notes are on the crystal's structure and ground state.", "The crystal lies 35 meV per atom above another structure of this formula, one from our own calculations in space group P4/n.", "Another structure of this formula, a measured one (COD 2020756) in space group Pmmn, lies 23 meV per atom below the crystal."]}, "run_times": {"this_property": ["r²SCAN+SOC single point with band energies, 5 runs (21 atoms, 60 k-points): from 15 s (bands at 9 k-points) to 50 s (bands at 88 k-points) on 16 vCPUs (AMD EPYC), summing to 2.7 min.", "Gaussian-process model of a hybrid's correction to the bands, 3 runs: 1 to 2 s each on 4 vCPUs (AMD EPYC), summing to 4 s.", "HSE06+SOC single point with band energies, 3 runs (21 atoms, 20 k-points, light settings): from 58 s to 75 s (both of those: bands at 9 k-points) on 32 vCPUs (AMD EPYC), summing to 3.3 min.", "r²SCAN+SOC single point with band energies, 18 runs (21 atoms, 60 k-points): from 47 s to 5.6 min (both of those: bands at 87 k-points) on 16 vCPUs (Intel Xeon), summing to 40 min.", "BoltzTraP2, band interpolation and Boltzmann transport, 3 runs (21 atoms, 11 bands): from 27 s (891 irreducible k-points) to 38 s (1,759 irreducible k-points) on 4 vCPUs, summing to 95 s.", "BoltzTraP2, band interpolation and search for valleys (21 atoms, 11 bands, 198 irreducible k-points): 2 s on 4 vCPUs (AMD EPYC).", "Together these used 13 vCPU-hours."]}}